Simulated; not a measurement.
{"formula": "WCo", "space_group": "P6_3/mmc", "property": "magnetic ground state among collinear orders", "method": {"name": "r²SCAN", "program": "dft", "known_error": "On metals of V to Ni other than oxides and halides in our tests, it told rightly whether a magnet has a net moment or is an antiferromagnet in 82 of 96, made strong magnets' net moments 14% too large on average, and gave moments to 13 of 22 that have no magnetic order. Its competing phases and elements may have used any of our builds. Put on one zero, their energies agreed within 0.13 meV per atom in nine of ten, but about one magnetic run in fifty ended in another state."}, "notes": ["The moments are spins alone, and a site's is that within a sphere whose radius is about 0.4 of its atom's shortest bond.", "The values with spin–orbit coupling rest on a further run, with no atom moved and the spins started along c. All the others leave it out.", "r²SCAN puts the magnetic metals Cr, Fe and Co too low in energy beside many of their compounds, so one that has been made can seem unstable, most of all where that element is among its competing phases.", "Plain r²SCAN's moments in the antiferromagnetic metals that we tested were about right where the measured ones are large, but 1 to 2 μB too high where those are about 2 μB or less. Plain r²SCAN also gives moments, small or large, to many metals that have no magnetic order."], "caution": "Some of these results are doubtful; see the notes after them.", "structure": {"cell": {"a": 4.819, "c": 7.713}, "sites": [["W", "2a", 0, 0, 0], ["W", "4f", "1/3", "2/3", 0.0741], ["Co", "6h", 0.8249, 0.6498, 0.25]], "relaxed_in": "r²SCAN", "starting_structure": "a calculated one from the Open Quantum Materials Database"}, "values": {"magnetic_order": "antiferromagnetic", "kind_of_order_is_decided_in_this_method": false, "net_moment_μB_per_formula_unit": 0.0, "site_moments_μB": {"Co": [0.73, -0.73]}, "with_spin_orbit": {"sizes_of_spin_moments_μB": {"Co": 0.73}}, "without_it_on_the_same_k_points": {"sizes_of_spin_moments_μB": {"Co": 0.71}}, "list_of_orders": [{"order": "spins opposed in 2/3 of the Co–Co pairs at 2.29 Å, all at 4.13 Å and 2/3 at 4.16 Å (0.2 to 0.7 μB on Co)", "energy_meV_per_magnetic_atom": -2.6}, {"order": "spins opposed in 2/3 of the Co–Co pairs at 2.29 Å, 2/3 at 4.13 Å and 2/3 at 4.16 Å (0.5 μB on Co)", "energy_meV_per_magnetic_atom": -2.0}, {"order": "parallel spins (0.3 μB on Co)", "energy_meV_per_magnetic_atom": -2.0}, {"order": "parallel spins (0.6 μB on only half of the Co)", "energy_meV_per_magnetic_atom": -1.9}, {"order": "the ground state's order (spins opposed in none of the Co–Co pairs at 2.29 Å, all at 4.13 Å and none at 4.16 Å)", "energy_meV_per_magnetic_atom": -1.7}, {"order": "spins opposed in all of the Co–Co pairs at 2.29 Å, all at 4.13 Å and all at 4.16 Å (0.5 μB on only 2/3 of the Co)", "energy_meV_per_magnetic_atom": -1.0}, {"order": "no moments", "energy_meV_per_magnetic_atom": 0}]}, "ground_state": {"method": "r²SCAN", "program": "dft", "energy_above_hull_meV_per_atom": 137}, "notes_on_the_results": {"notes": ["By their coarse meshes of k-points, the list's energies can be several meV off.", "Another structure of this formula, one built by analogy with a form of MoCo, in space group R-3m, lies 40 meV per atom below the crystal.", "The magnetic order is undecided, since the lowest states are too close to rank with confidence. The values are for one of them. Spins are parallel out to 2.53 Å, and opposed in all of the Co–Co pairs at 4.12 Å and in none at 4.18 Å. The spins form alternating (001) layers, 3.9 Å apart. DFT often gives a metal weak moments that the real one lacks, so this one's may not be real.", "This is the lowest state found from 13 collinear starts. The list's distances and energies, per Co, are from rougher runs with fewer k-points, on the structure relaxed from parallel spins. With the two compared states relaxed and with the full k-points, this state lies 1.3 meV per Co below parallel spins. The order that is lowest in the list has no final run to set against this one, so the pattern of the opposed spins is in doubt. The list leaves out further states, from −1.9 up."]}}